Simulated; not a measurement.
{"formula": "Si", "crystal": "Si", "space_group": "Fd-3m", "property": "how much a point defect lowers the lattice thermal conductivity", "of": {"defect": "Pd between the atoms", "charge": 0, "unpaired_electrons": 0, "masses_amu": {"Pd": 106.4}, "1e20_per_cm3_as_percent_of_the_atoms": 0.2}, "series": ["Defects between the atoms in Si, at a charge of 0, as scatterers of heat", "Pd between the atoms in Si, at each charge, as a scatterer of heat", "Pd between the atoms in different crystals, at a charge of 0, as a scatterer of heat"], "method": {"programs": "VASP 6.6.1 for the forces, phono3py 4.13 for three-phonon scattering and the Boltzmann equation, FourPhonon 1.3 for four-phonon scattering, and our own scripts for the sum over the three lowest branches, isotope scattering (by Tamura's formula), relaxations, force constants and T-matrix", "steps": ["The defect's spin and starting structure were taken from a separate search of ours in VASP, among several structures. By that search's energies in r²SCAN, set against HSE06's band edges, this is its stable charge for Fermi levels from 0 to 1.14 eV above the valence-band top, in a gap of 1.14 eV.", "It was relaxed in r²SCAN in supercells of 64 and 216 sites, and from r²SCAN's structure in HSE06 and in PBEsol in 64, each at that method's own lattice constants. Since one k-point can distort a defect in the small supercell, r²SCAN relaxed it there with 4 symmetric ones, and the force that one alone then leaves was taken out of the other two methods' relaxations. Its distances and stretching constants are given for the large supercell in r²SCAN, and for the small one in the other two.", "In each of those, force constants were calculated for the guest and its first neighbours, and for any far-moved or spin-bearing atoms and their neighbours, by moves of ±0.02 Å, with symmetry used for equivalent atoms. HSE06 and PBEsol take the change from the small supercell to the large one from r²SCAN. Further out, to about 11 Å, the change in the force constants comes from the defect's strain and the pure crystal's third-order constants.", "Each phonon's rate of scattering is the T-matrix's, which holds to all orders for one defect in an endless crystal (after Mingo and others, 2010). It's averaged over the defect's orientations, multiplied by the concentration, and added to the phonon's other rates. A rate that is given for a frequency is a weighted mean over the phonons within about 12% of it, each scaled to it as the fourth power (or within about 20% and as the square, for the pure crystal's). So near a sharp resonance it can be far from the rate at that very frequency. Mass and bonds interfere, so their separate parts don't add up to the whole. A resonance here is a frequency at which one scattering channel's phase shift rises through an odd multiple of π/2, where that channel scatters as strongly as it can. It may be sharp or very broad, and is counted only if the shift goes on by at least 0.1π before it falls back. The shifts are found with the crystal's spectrum smoothed over about 0.2% of its highest frequency, so a resonance that needs a sharper feature of that spectrum, such as a flat band's edge, isn't counted. In 200 tests on coarser grids of frequencies and wavevectors, 96% gave the same result within 3%. In the others the lowest resonance moved by up to 60%, or was found on only one grid.", "The pure crystal was relaxed in each method, at 0 K and with no thermal expansion. HSE06's was relaxed in r²SCAN with the hybrid's change in the forces and stress added, as found in a supercell of 64 atoms.", "Its harmonic force constants come from moving each atom by ±0.02 Å, in r²SCAN in a supercell of 216 atoms. HSE06's and PBEsol's are those, plus the method's own difference from r²SCAN in 64 atoms. Each supercell has one k-point, away from Γ, and a cutoff of 420 eV.", "Its third- and fourth-order constants were fitted to the forces in small, randomly shaken supercells, in r²SCAN and in PBEsol. HSE06 has no fit of its own. It takes r²SCAN's, with the third order multiplied by 1.02, the ratio of the two methods' cubic forces in one shaken supercell.", "The conductivity is the lattice's alone, with three-phonon, four-phonon and natural isotope scattering, and is a mean over directions unless one is named. Relaxation times were summed over a mesh of 29,791 wavevectors, except in the three lowest branches, which our own script summed over 6,000 distinct ones that crowd towards Γ. There the three- and four-phonon rates are interpolated, with the three-phonon ones near Γ calculated on meshes two and four times as fine. For longer waves than were calculated, both are taken to fall as the square of the frequency. What the full solution of the Boltzmann equation adds to the relaxation times' result was taken from a mesh of 9,261 wavevectors, and the tunnelling between branches was added."], "known_error": "This method missed our pass mark against measurements at 300 K. For 11 impurities that give few free carriers, r²SCAN's added thermal resistivity is typically off by a factor of 1.6, either way, where the mark was 1.5. The worst three are off by 2.5 to 3, and the conductivity itself typically by 22%. Of 21 pairs of their samples that differ clearly, 15 are in the right order. A twelfth impurity gave no result. No interstitial is in that check. The change in the force constants is cut off beyond the nearest atoms, in every method alike. Against r²SCAN's own forces for a frozen sound wave, on ten dopants, that put the bonds' part of the scattering off by about 10% in the middle of the acoustic band, and by a typical factor of 1.5 (2.7 at worst) at the lowest frequencies tested, either way. Against published calculations of 12 defects, r²SCAN's added resistivity is within 40% for nine. For three shallow dopants it's about two to four times smaller than theirs, which we haven't explained."}, "results": {"r²SCAN": {"mean_conductivity_at_300_K_W_per_m_K": {"pure": 159, "1e17 per cm³": 156, "1e18 per cm³": 149, "1e19 per cm³": 124, "1e20 per cm³": 60.7, "1e21 per cm³": 15.6}, "defects_per_cm3_that_lower_it_by": {"a tenth": 2.4e+18, "half": 5.4e+19}, "with_1e20_defects_per_cm3": {"fall_at_300_K_percent": 62, "added_thermal_resistivity_at_300_K_m_K_per_kW": 10, "conductivity_at_300_K_with_part_of_the_scattering_W_per_m_K": {"the change of the bonds alone, as if the guest had no mass": 72.2}, "other_conductivities_W_per_m_K": {"at 200 K": {"pure": 285, "with_defects": 77.2}, "at 400 K": {"pure": 110, "with_defects": 50.7}, "at 600 K": {"pure": 67.1, "with_defects": 38.0}, "with boundaries that limit free paths to 20 nm, at 300 K": {"pure": 17.9, "with_defects": 14.0}, "with boundaries that limit free paths to 100 nm, at 300 K": {"pure": 46.2, "with_defects": 28.2}, "with boundaries that limit free paths to 1000 nm, at 300 K": {"pure": 95.0, "with_defects": 43.9}}, "below_which_half_of_the_heat_is_carried_by_relaxation_times_at_300_K": {"frequency_THz": {"pure": 3.1}, "free_path_nm": {"pure": 370}}, "mean_scattering_rates_of_phonons_at_300_K_per_ns": {"1 THz": {"by_the_defects": 29, "by_their_bonds_alone": 0.53, "in_the_pure_crystal": 0.95}, "1.5 THz": {"by_the_defects": 24, "by_their_bonds_alone": 3.8, "in_the_pure_crystal": 2.5}, "2 THz": {"by_the_defects": 12, "by_their_bonds_alone": 25, "in_the_pure_crystal": 5.5}, "3 THz": {"by_the_defects": 20, "by_their_bonds_alone": 280, "in_the_pure_crystal": 14}, "4 THz": {"by_the_defects": 70, "by_their_bonds_alone": 120, "in_the_pure_crystal": 41}, "6 THz": {"by_the_defects": 99, "by_their_bonds_alone": 40, "in_the_pure_crystal": 53}}}, "lowest_resonance": {"frequency_THz": 1.2}, "the_guest's_neighbours": [{"to": "4 Si", "distance_Å": 2.46, "stretching_constant_eV_per_Å2": 4.2}, {"to": "6 Si", "distance_Å": 2.74, "stretching_constant_eV_per_Å2": 0.9}], "principal_stiffnesses_against_moving_that_atom_alone_eV_per_Å2": {"Pd": [3.2, 3.2, 3.2]}}, "HSE06": {"mean_conductivity_at_300_K_W_per_m_K": {"pure": 167, "1e17 per cm³": 164, "1e18 per cm³": 157, "1e19 per cm³": 130, "1e20 per cm³": 63.9, "1e21 per cm³": 16.4}, "defects_per_cm3_that_lower_it_by": {"a tenth": 2.3e+18, "half": 5.4e+19}, "with_1e20_defects_per_cm3": {"fall_at_300_K_percent": 62, "added_thermal_resistivity_at_300_K_m_K_per_kW": 9.7, "conductivity_at_300_K_with_part_of_the_scattering_W_per_m_K": {"the change of the bonds alone, as if the guest had no mass": 75.5}, "other_conductivities_W_per_m_K": {"at 200 K": {"pure": 302, "with_defects": 81.4}, "at 400 K": {"pure": 116, "with_defects": 53.4}, "at 600 K": {"pure": 70.9, "with_defects": 40.0}, "with boundaries that limit free paths to 20 nm, at 300 K": {"pure": 18.1, "with_defects": 14.2}, "with boundaries that limit free paths to 100 nm, at 300 K": {"pure": 46.6, "with_defects": 28.9}, "with boundaries that limit free paths to 1000 nm, at 300 K": {"pure": 97.0, "with_defects": 45.7}}, "below_which_half_of_the_heat_is_carried_by_relaxation_times_at_300_K": {"frequency_THz": {"pure": 3.0}, "free_path_nm": {"pure": 440}}, "mean_scattering_rates_of_phonons_at_300_K_per_ns": {"1 THz": {"by_the_defects": 46, "by_their_bonds_alone": 0.52, "in_the_pure_crystal": 0.88}, "1.5 THz": {"by_the_defects": 20, "by_their_bonds_alone": 3.8, "in_the_pure_crystal": 2.3}, "2 THz": {"by_the_defects": 11, "by_their_bonds_alone": 25, "in_the_pure_crystal": 5.0}, "3 THz": {"by_the_defects": 18, "by_their_bonds_alone": 270, "in_the_pure_crystal": 13}, "4 THz": {"by_the_defects": 67, "by_their_bonds_alone": 110, "in_the_pure_crystal": 39}, "6 THz": {"by_the_defects": 97, "by_their_bonds_alone": 39, "in_the_pure_crystal": 56}}}, "lowest_resonance": {"frequency_THz": 1.1}, "the_guest's_neighbours": [{"to": "4 Si", "distance_Å": 2.45, "stretching_constant_eV_per_Å2": 4.1}, {"to": "6 Si", "distance_Å": 2.74, "stretching_constant_eV_per_Å2": 1.0}], "principal_stiffnesses_against_moving_that_atom_alone_eV_per_Å2": {"Pd": [3.1, 3.1, 3.1]}}, "PBEsol": {"mean_conductivity_at_300_K_W_per_m_K": {"pure": 127, "1e17 per cm³": 125, "1e18 per cm³": 118, "1e19 per cm³": 97.8, "1e20 per cm³": 49.3, "1e21 per cm³": 14.0}, "defects_per_cm3_that_lower_it_by": {"a tenth": 1.9e+18, "half": 5.4e+19}, "with_1e20_defects_per_cm3": {"fall_at_300_K_percent": 61, "added_thermal_resistivity_at_300_K_m_K_per_kW": 12, "conductivity_at_300_K_with_part_of_the_scattering_W_per_m_K": {"the change of the bonds alone, as if the guest had no mass": 64.3}, "other_conductivities_W_per_m_K": {"at 200 K": {"pure": 231, "with_defects": 64.3}, "at 400 K": {"pure": 87.3, "with_defects": 40.6}, "at 600 K": {"pure": 52.9, "with_defects": 29.9}, "with boundaries that limit free paths to 20 nm, at 300 K": {"pure": 15.3, "with_defects": 11.9}, "with boundaries that limit free paths to 100 nm, at 300 K": {"pure": 36.2, "with_defects": 22.6}, "with boundaries that limit free paths to 1000 nm, at 300 K": {"pure": 73.1, "with_defects": 33.9}}, "below_which_half_of_the_heat_is_carried_by_relaxation_times_at_300_K": {"frequency_THz": {"pure": 2.6}, "free_path_nm": {"pure": 540}}, "mean_scattering_rates_of_phonons_at_300_K_per_ns": {"1 THz": {"by_the_defects": 14, "by_their_bonds_alone": 0.46, "in_the_pure_crystal": 1.1}, "1.5 THz": {"by_the_defects": 39, "by_their_bonds_alone": 3.5, "in_the_pure_crystal": 2.8}, "2 THz": {"by_the_defects": 15, "by_their_bonds_alone": 28, "in_the_pure_crystal": 6.3}, "3 THz": {"by_the_defects": 44, "by_their_bonds_alone": 130, "in_the_pure_crystal": 21}, "4 THz": {"by_the_defects": 70, "by_their_bonds_alone": 80, "in_the_pure_crystal": 66}, "6 THz": {"by_the_defects": 100, "by_their_bonds_alone": 49, "in_the_pure_crystal": 84}}}, "lowest_resonance": {"frequency_THz": 1.2}, "the_guest's_neighbours": [{"to": "4 Si", "distance_Å": 2.46, "stretching_constant_eV_per_Å2": 4.2}, {"to": "6 Si", "distance_Å": 2.73, "stretching_constant_eV_per_Å2": 0.9}], "principal_stiffnesses_against_moving_that_atom_alone_eV_per_Å2": {"Pd": [3.4, 3.4, 3.4]}}}, "agreement": "At 300 K, 1e20 of these defects per cm³ lower the mean conductivity by 62% in r²SCAN, 62% in HSE06 and 61% in PBEsol. So the methods roughly agree on the added resistivity, whose largest value is 1.28 times the smallest. The lowest resonance is at 1.2 THz in r²SCAN, 1.1 THz in HSE06 and 1.2 THz in PBEsol.", "structure": {"host": {"cell_in_Å": {"r²SCAN": {"a": 5.44}, "HSE06": {"a": 5.432}, "PBEsol": {"a": 5.436}}, "sites_in_r²SCAN": [["Si", "8a", 0.125, 0.125, 0.125]], "origin_choice": 2, "starting_structure": "a measured one from the Crystallography Open Database"}, "the_guest's_place_in_r²SCAN_as_fractions_of_the_cell": [0.875, 0.375, 0.875], "nearby_atoms_in_r²SCAN_in_Å_from_the_guest_with_x_along_a_and_y_in_the_plane_of_a_and_b": [["Pd", 0.0, 0.0, 0.0], ["Si", 1.42, -1.42, 1.42], ["Si", 1.42, 1.42, -1.42], ["Si", -1.42, -1.42, -1.42], ["Si", -1.42, 1.42, 1.42], ["Si", 2.74, 0.0, 0.0], ["Si", 0.0, 0.0, 2.74], ["Si", 0.0, -2.74, 0.0], ["Si", 0.0, 2.74, 0.0], ["Si", 0.0, 0.0, -2.74], ["Si", -2.74, 0.0, 0.0]]}, "notes": {"on all the methods": ["These values are for this defect alone, spread at random, with no clusters or precipitates. The higher concentrations may be far more than the crystal can dissolve.", "Spin–orbit coupling is left out.", "In r²SCAN, the added resistivity at 1e20 per cm³ changes by 2.1% without the finest mesh of wavevectors, by relaxation times.", "The pure crystal's own force constants and scattering rates were calculated once beforehand, in 83 core-hours, which the runs below leave out."], "on r²SCAN": ["The guest is held so loosely that it would move by 0.19 Å (root mean square) along its softest direction at 300 K, against 0.07 Å in the pure crystal. Harmonic force constants describe that poorly, so these values are rough.", "Left free, it lost some of the symmetry of r²SCAN's structure in the small supercell, but gained under 1 meV by that. The single k-point lacks that symmetry too and is the likely cause, so it was relaxed again with the symmetry held, and that is the structure used."], "on HSE06": ["The guest is held so loosely that it would move by 0.20 Å (root mean square) along its softest direction at 300 K, against 0.07 Å in the pure crystal. Harmonic force constants describe that poorly, so these values are rough."], "on PBEsol": ["The guest is held so loosely that it would move by 0.18 Å (root mean square) along its softest direction at 300 K, against 0.08 Å in the pure crystal. Harmonic force constants describe that poorly, so these values are rough."]}, "run_times": ["r²SCAN relaxation in VASP, 3 runs (65 to 217 atoms): 462 to 889 s each on 32 vCPUs (AMD EPYC, Intel Xeon).", "r²SCAN relaxation in VASP (65 atoms): 37 s on 16 vCPUs (Intel Xeon).", "r²SCAN force constants in VASP (65 atoms): 331 s on 16 vCPUs (AMD EPYC).", "the change in the force constants, and the supercell's stability, 4 runs: 2 s each on 4 vCPUs (AMD EPYC).", "r²SCAN force constants in VASP, 3 runs (217 atoms): 1,280 to 1,693 s each on 32 vCPUs (AMD EPYC, Intel Xeon).", "the T-matrix, and the Boltzmann equation in phono3py, 3 runs: 289 to 530 s each on 16 vCPUs (AMD EPYC, Intel Xeon).", "the scattering's phase shifts, for any resonances, 3 runs: 78 to 98 s each on 16 vCPUs (AMD EPYC).", "HSE06 relaxation in VASP (65 atoms): 444 s on 16 vCPUs (AMD EPYC).", "HSE06 force constants in VASP (65 atoms): 1,171 s on 16 vCPUs (AMD EPYC).", "PBEsol relaxation in VASP (65 atoms): 76 s on 16 vCPUs (AMD EPYC).", "PBEsol force constants in VASP (65 atoms): 207 s on 16 vCPUs (AMD EPYC)."]}